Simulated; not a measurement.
{"material": "amorphous SiO₂/largely crystalline HfO₂ with an oxide layer of 75% Li and 25% Y", "family": "dipole layers between amorphous silica and largely crystalline hafnia", "design": {"dopant": "Y", "codopant": "Li", "share": 75}, "added_cations_1e14_per_cm2": {"Li": 5.44, "Y": 1.81}, "method": "Learned potentials made this structure. NEP89 quenched the two films, and PET-MAD relaxed them, and then, with every mass set to 25 u, melted the middle of the stack at 5000 K, held it at 3200 K for 4.5 ps, cooled it to 1400 K in 9 ps and then to 100 K, and relaxed it. r²SCAN at 500 eV (PAW, Γ point, dipole correction) then relaxed it for up to 12 steps, towards 0.12 eV/Å. Atoms tagged 0 stayed where the potentials put them, and those tagged 2 moved as one body. The undoped stacks' and crystalline oxides' values were calculated beforehand in the DFT code, with the same PAW files. A threshold shift is the vacuum step of a blank, which is the same stack with a layer of HfO₂, less this stack's.", "check_against_measurements": "This method missed its check: for six elements, differences between mean shifts were 0.32 V off, where 0.25 was allowed and predicting no change gives 0.44. That supports a large change's direction, and not its size. The other quantities are unchecked. No measured shift was compared for Li. Measured with Y alone, in other stacks: −0.14 V for 0.1 nm of its oxide, and −0.22 V for 0.7 nm (Zheng et al., IEEE Transactions on Electron Devices, 2022).", "limits": "There is no silicon channel, gate metal or fixed charge, and the layer was put at the interface by hand. The potentials have no explicit long-range electrostatics. PET-MAD's energies favour large dipoles more than r²SCAN's do, so it probably exaggerates differences between layers. The slab's free faces can set its gap. The melt's height is fixed by an assumed volume for each oxide, which the added thickness mostly repeats.", "note": "This is one small glass. Its step scatters from glass to glass by 0.6 to 1.2 V, depending on the layer, so only the mean of many is a prediction. A state's shares are as the DFT code divides it among the atoms, and another division would give other shares.", "zero_of_the_shifts": "The blank only adds HfO₂ to HfO₂, which should shift nothing, yet its vacuum step lies 0.26 ± 0.05 V from that of the stack with no layer, for an unknown cause. So the zero of these shifts is unsure by about that much, and those from the blank were mostly more negative than the measured ones.", "threshold_shift_of_all_cells_V": {"mean": -0.751, "standard_error": 0.082, "cells": 127, "mean_from_the_stack_with_no_layer": -0.49}, "r2SCAN": {"vacuum_step_hafnia_less_silica_eV": -1.211, "slab_gap_eV": 3.994, "highest_filled_state_shares": {"O": 0.92, "Si": 0.05, "Hf": 0.0, "Li": 0.03, "Y": 0.0}, "lowest_empty_state_shares": {"O": 0.39, "Si": 0.0, "Hf": 0.61, "Li": 0.0, "Y": 0.0}, "threshold_shift_V": -0.084, "largest_force_left_eV_per_angstrom": 0.658, "dopants": {"Li": {"effective_coordination_number": 3.14, "oxygen_bond_angstrom": 1.927, "share_of_its_oxygens_on_Si": 0.82, "share_of_its_oxygens_on_Hf": 0.24}, "Y": {"effective_coordination_number": 4.34, "oxygen_bond_angstrom": 2.19, "share_of_its_oxygens_on_Si": 0.62, "share_of_its_oxygens_on_Hf": 0.5}}, "Si_O_Si_bridges": 38, "oxygens_on_one_Si": 20, "O_O_bonds": 0}, "structure_from_the_learned_potentials": {"cell_angstrom": [10.5, 10.5, 28.0], "elements": "O O Si O O O O Si O O O Si O O O Si O Si Si O O O O O O O Si O Si Si O O O Si O O Si O Si O Si O O O O Si O O Si O Si O O O O Si O O Si O O Si Si O O Si Si O Si Si O O O O Hf O O O O O O O O O Hf Hf O Hf Hf O O Hf O Hf O O O Hf O Hf Hf O O O O O O Hf Hf O O O Hf Hf O O Hf O Hf O O Hf O O O Hf O O O O Hf Hf O Hf O O O Hf O O O O Hf Hf O Li O Li O Li Li O Li Y O Li Y O", "tags": "10001001100001100100101100100110101011111001100111110011100001001111001122121112221222121112211211212121222122111212121122221221111222112111212111111111111111", "positions_angstrom": [[6.454, 9.799, 9.673], [10.329, 9.98, 5.534], [3.38, 1.358, 6.237], [6.757, 5.049, 8.431], [0.694, 9.512, 10.122], [6.169, 8.656, 5.733], [4.841, 9.188, 7.916], [3.646, 7.782, 11.529], [7.47, 6.095, 12.71], [3.032, 5.545, 5.308], [8.821, 7.913, 5.61], [7.364, 7.682, 6.277], [7.902, 3.769, 6.462], [7.598, 7.826, 10.69], [2.667, 2.638, 10.318], [0.332, 0.782, 6.352], [10.494, 8.426, 7.642], [3.79, 2.176, 9.325], [10.331, 9.633, 8.731], [9.469, 2.91, 8.458], [8.918, 4.719, 10.366], [4.723, 3.605, 9.058], [7.54, 3.427, 12.598], [4.472, 0.756, 9.915], [10.488, 4.592, 6.754], [1.016, 7.548, 5.343], [8.784, 3.253, 9.854], [3.54, 8.05, 5.971], [9.413, 3.357, 6.897], [6.593, 4.731, 12.559], [10.256, 3.84, 12.807], [0.295, 0.471, 7.956], [9.278, 2.157, 11.003], [10.304, 8.426, 6.012], [6.071, 4.853, 10.982], [1.853, 0.997, 5.916], [1.009, 9.398, 11.714], [8.17, 9.468, 13.552], [9.953, 3.043, 17.894], [8.985, 1.619, 13.614], [1.423, 0.465, 14.142], [9.912, 2.078, 6.03], [6.963, 6.157, 5.973], [7.179, 2.78, 9.687], [1.087, 4.826, 9.283], [3.625, 4.202, 6.075], [1.872, 6.428, 7.474], [4.917, 7.968, 12.537], [7.568, 8.632, 9.322], [4.098, 8.529, 10.158], [6.157, 4.069, 9.576], [1.152, 0.38, 12.456], [3.558, 1.579, 7.844], [3.666, 2.724, 5.385], [5.4, 4.655, 13.596], [4.844, 9.754, 9.421], [2.391, 8.68, 12.028], [4.324, 0.111, 5.77], [2.386, 6.914, 5.99], [5.187, 4.408, 6.442], [7.48, 7.823, 7.876], [9.678, 8.922, 13.933], [4.714, 9.126, 6.314], [2.556, 3.998, 7.298], [10.34, 8.544, 12.481], [9.052, 2.812, 12.545], [4.274, 0.416, 15.237], [2.928, 10.403, 14.438], [6.7, 4.818, 6.819], [1.29, 4.928, 7.71], [5.672, 0.234, 14.433], [8.788, 9.738, 9.19], [6.461, 5.597, 22.627], [1.211, 8.351, 20.866], [6.836, 7.957, 12.946], [1.203, 5.624, 20.675], [0.147, 7.048, 17.727], [4.412, 10.022, 16.656], [7.337, 5.416, 16.754], [4.715, 8.353, 20.855], [4.714, 0.378, 20.67], [6.462, 0.347, 22.622], [6.394, 7.638, 14.797], [2.959, 5.599, 22.621], [9.964, 9.471, 21.164], [8.21, 1.634, 22.26], [2.887, 6.804, 18.428], [8.21, 6.883, 22.257], [1.445, 0.365, 18.551], [2.616, 4.279, 14.799], [6.291, 4.339, 19.007], [4.711, 1.636, 22.253], [4.71, 3.102, 20.864], [4.762, 0.481, 18.56], [2.998, 4.318, 18.95], [9.961, 8.036, 22.692], [3.213, 6.242, 11.679], [7.997, 0.214, 18.402], [6.459, 8.039, 22.679], [4.674, 5.497, 18.539], [4.711, 6.888, 22.248], [8.451, 0.202, 16.393], [6.459, 2.788, 22.688], [6.293, 1.576, 17.965], [1.207, 3.099, 20.864], [9.958, 5.594, 22.627], [8.217, 8.348, 20.866], [6.949, 7.268, 16.628], [9.956, 4.218, 21.157], [9.958, 2.786, 22.684], [4.681, 4.316, 16.862], [0.652, 1.992, 17.71], [7.202, 3.48, 17.307], [2.958, 4.219, 21.157], [1.489, 9.472, 17.07], [2.964, 8.038, 22.678], [3.266, 8.27, 17.112], [9.964, 0.346, 22.636], [1.225, 5.623, 18.535], [3.107, 7.39, 15.446], [2.959, 2.787, 22.684], [2.964, 9.471, 21.153], [8.217, 0.372, 20.679], [4.712, 5.623, 20.671], [8.166, 8.503, 17.612], [1.209, 1.635, 22.256], [2.966, 0.347, 22.621], [1.333, 4.451, 16.936], [6.357, 9.738, 19.056], [6.883, 2.632, 15.51], [3.006, 3.271, 16.834], [6.461, 4.22, 21.158], [8.208, 3.095, 20.864], [1.208, 6.885, 22.256], [10.001, 9.994, 18.787], [10.188, 4.222, 19.005], [8.208, 5.622, 20.675], [10.054, 8.675, 16.931], [9.31, 3.602, 16.508], [3.125, 1.647, 18.187], [1.207, 0.376, 20.675], [3.1, 9.654, 19.037], [6.468, 9.471, 21.153], [7.55, 0.927, 14.825], [5.209, 7.274, 17.59], [1.283, 1.986, 11.27], [8.611, 2.242, 18.405], [0.146, 5.077, 10.787], [9.494, 7.829, 15.109], [7.878, 6.072, 10.774], [2.744, 4.626, 10.232], [4.04, 1.957, 15.628], [5.216, 3.336, 14.962], [0.452, 3.846, 14.917], [0.242, 9.931, 14.668], [7.582, 0.828, 10.004], [3.652, 5.916, 13.979], [1.202, 1.885, 14.779]]}, "structure_after_r2SCAN": {"cell_angstrom": [10.5, 10.5, 28.0], "elements": "O O Si O O O O Si O O O Si O O O Si O Si Si O O O O O O O Si O Si Si O O O Si O O Si O Si O Si O O O O Si O O Si O Si O O O O Si O O Si O O Si Si O O Si Si O Si Si O O O O Hf O O O O O O O O O Hf Hf O Hf Hf O O Hf O Hf O O O Hf O Hf Hf O O O O O O Hf Hf O O O Hf Hf O O Hf O Hf O O Hf O O O Hf O O O O Hf Hf O Hf O O O Hf O O O O Hf Hf O Li O Li O Li Li O Li Y O Li Y O", "tags": "10001001100001100100101100100110101011111001100111110011100001001111001122121112221222121112211211212121222122111212121122221221111222112111212111111111111111", "positions_angstrom": [[6.521, 9.756, 9.661], [10.329, 9.98, 5.534], [3.38, 1.358, 6.237], [6.757, 5.049, 8.431], [0.86, 9.505, 9.994], [6.169, 8.656, 5.733], [4.841, 9.188, 7.916], [3.767, 7.534, 11.366], [7.602, 5.843, 12.701], [3.032, 5.545, 5.308], [8.821, 7.913, 5.61], [7.364, 7.682, 6.277], [7.902, 3.769, 6.462], [7.546, 7.66, 10.69], [2.744, 2.634, 10.375], [0.332, 0.782, 6.352], [10.494, 8.426, 7.642], [3.813, 2.156, 9.328], [10.331, 9.633, 8.731], [9.469, 2.91, 8.458], [8.967, 4.424, 10.538], [4.723, 3.605, 9.058], [7.814, 3.161, 12.715], [4.528, 0.738, 9.906], [10.488, 4.592, 6.754], [1.016, 7.548, 5.343], [8.712, 3.058, 9.829], [3.54, 8.05, 5.971], [9.413, 3.357, 6.897], [6.814, 4.418, 12.58], [10.522, 3.104, 12.488], [0.295, 0.471, 7.956], [9.023, 1.757, 10.811], [10.304, 8.426, 6.012], [6.188, 4.571, 11.047], [1.853, 0.997, 5.916], [1.199, 9.256, 11.536], [8.408, 8.899, 13.53], [10.222, 2.029, 17.641], [9.092, 1.07, 13.41], [1.729, -0.054, 14.058], [9.912, 2.078, 6.03], [6.963, 6.157, 5.973], [7.128, 2.681, 9.51], [1.068, 4.797, 9.266], [3.625, 4.202, 6.075], [1.872, 6.428, 7.474], [4.921, 7.528, 12.53], [7.586, 8.537, 9.363], [4.31, 8.46, 10.163], [6.176, 4.013, 9.545], [1.482, 0.156, 12.41], [3.558, 1.579, 7.844], [3.666, 2.724, 5.385], [5.604, 4.233, 13.594], [4.916, 9.739, 9.419], [2.478, 8.371, 11.84], [4.324, 0.111, 5.77], [2.386, 6.914, 5.99], [5.187, 4.408, 6.442], [7.48, 7.823, 7.876], [9.98, 8.465, 13.736], [4.714, 9.126, 6.314], [2.556, 3.998, 7.298], [10.491, 8.386, 12.197], [9.139, 2.29, 12.371], [4.553, -0.445, 15.001], [3.138, 9.658, 14.273], [6.7, 4.818, 6.819], [1.29, 4.928, 7.71], [5.929, -0.661, 14.133], [8.837, 9.616, 9.298], [6.677, 4.565, 22.363], [1.427, 7.319, 20.602], [6.836, 7.648, 13.007], [1.419, 4.591, 20.411], [0.298, 5.987, 17.431], [4.676, 9.119, 16.391], [7.494, 4.484, 16.5], [4.931, 7.321, 20.591], [4.93, -0.654, 20.406], [6.678, -0.685, 22.358], [6.523, 7.069, 14.825], [3.175, 4.566, 22.357], [10.18, 8.439, 20.9], [8.426, 0.602, 21.996], [3.058, 5.831, 18.17], [8.426, 5.851, 21.993], [1.681, -0.649, 18.327], [2.405, 3.828, 13.722], [6.444, 3.33, 18.703], [4.927, 0.604, 21.989], [4.926, 2.07, 20.6], [5.057, -0.505, 18.318], [3.138, 3.306, 18.772], [10.177, 7.004, 22.428], [3.359, 5.991, 11.282], [8.243, -0.779, 18.153], [6.675, 7.006, 22.415], [4.786, 4.442, 18.219], [4.927, 5.856, 21.984], [8.615, -0.561, 16.174], [6.675, 1.756, 22.424], [6.57, 0.632, 17.82], [1.423, 2.067, 20.6], [10.174, 4.562, 22.363], [8.433, 7.316, 20.602], [7.103, 6.352, 16.519], [10.172, 3.186, 20.893], [10.174, 1.754, 22.42], [4.504, 3.418, 16.542], [1.013, 1.074, 17.48], [7.527, 2.536, 17.126], [3.174, 3.187, 20.893], [1.729, 8.507, 16.819], [3.18, 7.005, 22.414], [3.53, 7.322, 16.898], [10.18, -0.687, 22.372], [1.464, 4.618, 18.265], [3.251, 6.555, 15.22], [3.174, 1.755, 22.42], [3.18, 8.438, 20.889], [8.433, -0.66, 20.415], [4.928, 4.591, 20.407], [8.421, 7.615, 17.296], [1.425, 0.602, 21.992], [3.182, -0.686, 22.357], [1.684, 3.593, 16.548], [6.584, 8.708, 18.773], [6.979, 1.842, 15.376], [3.012, 2.046, 16.619], [6.677, 3.187, 20.894], [8.424, 2.062, 20.6], [1.424, 5.853, 21.992], [10.256, 8.999, 18.522], [10.449, 3.221, 18.729], [8.424, 4.59, 20.411], [10.348, 7.662, 16.706], [9.561, 2.655, 16.302], [3.379, 0.626, 17.999], [1.422, -0.656, 20.411], [3.332, 8.666, 18.782], [6.684, 8.439, 20.889], [7.765, 0.21, 14.635], [5.374, 6.294, 17.434], [1.902, 2.25, 11.98], [8.939, 1.211, 18.198], [0.283, 4.5, 10.847], [10.047, 7.208, 14.742], [8.188, 5.979, 10.857], [2.8, 4.599, 10.025], [4.37, 1.105, 15.388], [5.389, 2.799, 14.898], [0.607, 3.32, 14.618], [0.444, 9.549, 14.495], [7.628, 0.725, 9.925], [3.736, 5.38, 13.482], [1.717, 1.331, 14.878]]}, "run_times": ["melt and quench of 2 cells with the learned potential PET-MAD, 64 runs (158 atoms): 1,985 to 5,179 s each on 4 vCPUs (AMD EPYC, Intel Xeon).", "r²SCAN relaxation, 127 runs (158 atoms): 90 to 595 s each on 16 vCPUs (AMD EPYC, Intel Xeon).", "HSE06 single point, 4 runs (158 atoms): 403 to 1,016 s each on 16 vCPUs (AMD EPYC, Intel Xeon)."]}